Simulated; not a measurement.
{"formula": "Sc5Te", "space_group": "P4/mmm", "property": "Bader charges", "method": {"name": "r²SCAN, with Bader's analysis of the density", "program": "our DFT code", "known_error": "In our tests on over 100 crystals, our DFT code's and VASP's mean charges of an element differed by 0.01 e in the median, and by about 0.3 e at most, in perchlorates, where our DFT code's match a calculation with all the electrons."}, "notes": ["A Bader charge is not an oxidation state: in a salt it's usually smaller, and in an alloy it also counts how the atoms share the space.", "Our own script averages the atoms' charges, and gives any maximum of the density on a bond between two like atoms of a non-metal or metalloid to those atoms.", "Electrons between the atoms, as in an electride, count as an atom's unless the density has a maximum there.", "The values leave out spin–orbit coupling."], "caution": "Some of these results are doubtful; see the notes after them.", "structure": {"cell": {"a": 3.795, "c": 10.02}, "sites": [["Sc", "1a", 0, 0, 0], ["Sc", "2g", 0, 0, 0.3441], ["Sc", "2h", 0.5, 0.5, 0.1678], ["Te", "1d", 0.5, 0.5, 0.5]], "relaxed_in": "r²SCAN", "starting_structure": "a calculated one from the Alexandria database"}, "values": {"mean_charges_e": {"Sc": null, "Te": -1.6}, "mean_basin_volumes_Å3": {"Sc": 19.9, "Te": 35.4}, "electrons_outside_the_atoms_per_formula_unit": null}, "ground_state": {"method": "r²SCAN", "program": "our DFT code", "energy_above_hull_meV_per_atom": 87, "magnetic_order": "ferrimagnetic", "kind_of_order_is_decided_in_this_method": false}, "notes_on_the_results": {"notes": ["The density has maxima away from the nuclei, whose 1.15 electrons per formula unit belong to no atom.", "Some are so faint that a small change of the density could remove them. Sc has +0.55 e with them and about +0.32 without, so its charge is not settled.", "The basins leave out 7% of the cell, where the density is under 0.001 electrons per bohr³ or belongs to no atom.", "The remaining notes are on the crystal's structure and ground state.", "The magnetic order is undecided, since the lowest states are too close to rank with confidence. DFT often gives a metal weak moments that the real one lacks, so this one's may not be real.", "In its magnetic order, a distortion strains the crystal by up to 0.3% and shifts atoms by up to 0.07 Å, which is averaged out in the structure that is given."]}, "run_times": {"this_property": ["Our DFT code, r²SCAN single point with Bader charges (12 atoms, 400 k-points, spin-polarised): 77 s on 16 vCPUs (AMD EPYC)."]}}